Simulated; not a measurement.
{"material": "amorphous Ti₀.₆Si₀.₄O₂ on 4H-SiC", "family": "amorphous insulators on GaN and silicon carbide", "design": {"channel": "4H-SiC", "host": "Ti", "guest": "Si", "share": 0.4, "nitrogen": 0}, "what": "one periodic stack of amorphous Ti₀.₆Si₀.₄O₂ and 4H-SiC(0001), with two interfaces", "formula": "Ti21C120H24O82Si134", "method": "Quenched from the melt with the learned potential PET-MAD, and partly relaxed in r²SCAN with the channel's inner planes held. The barriers use this stack's line-up, HSE06 edges for the channel, and dielectric-dependent PBE0 edges for the vibrating glass. The channel is two mirrored halves, whose backs are capped with hydrogen and face each other across a gap.", "check_against_measurements": {"summary": "Barriers for holes were compared with 18 photoemission values from three groups, mostly of simple oxides on GaN. A change of insulator within one group's values was 0.63 eV off, against 1.03 eV for predicting no change, but among the metal oxides alone it was hardly better than predicting no change. Barriers for electrons failed the same check (1.6 eV off, no better than no change), and oxynitrides, the interface's own dipole and the other properties are unchecked.", "properties": {"barrier for holes": {"bar": "missed, with an error in a change of 0.63 eV, where 0.5 was allowed and predicting no change gives 1.03", "least_change_taken_as_resolved": "0.65 eV"}}, "failed": {"barrier for electrons": "an error in a change of 1.63 eV, against a bar of 0.50 and 1.60 for predicting no change"}}, "caveats": ["The hybrid's gaps of these glasses can miss those of real films by about 2 eV either way. Silica's is 9.9 eV against a measured 8.9 (Afanas'ev and Stesmans, 2000), and MgO's barriers on GaN are 2.3 eV for holes and 0.1 for electrons, against a measured 1.2 and 2.8 (Supardan and colleagues, 2019)."], "caution": "Some of these results are doubtful; see the notes after them.", "quench_ps": 13.8, "barriers_ev": {"electrons": 0.263, "holes": 2.718}, "r2scan_gap_at_one_k_point_ev": 1.854, "largest_force_left_ev_angstrom": 0.095, "structure_from_learned_potential": {"lattice_angstrom": [[9.228, 5.328, 0.0], [-9.228, 5.328, 0.0], [0.0, 0.0, 46.861]], "sites_fractional": [["Si", 0.9991, 0.501, 0.5835], ["Si", 0.1632, 0.8304, 0.583], ["Si", 0.9963, 0.998, 0.5854], ["Si", 0.164, 0.3355, 0.5865], ["Si", 0.3305, 0.6627, 0.5855], ["Si", 0.3301, 0.1631, 0.5851], ["Si", 0.4937, 0.4978, 0.5854], ["Si", 0.6721, 0.843, 0.5873], ["Si", 0.4986, 0.0033, 0.5851], ["Si", 0.6633, 0.3386, 0.5841], ["Si", 0.8335, 0.6669, 0.5839], ["Si", 0.8349, 0.1756, 0.5841], ["C", 0.167, 0.6663, 0.5705], ["C", 0.3307, 0.9984, 0.5711], ["C", 0.1643, 0.1663, 0.5731], ["C", 0.3309, 0.4985, 0.5711], ["C", 0.5008, 0.835, 0.5735], ["C", 0.4942, 0.3322, 0.571], ["C", 0.665, 0.6692, 0.5736], ["C", 0.834, 0.0051, 0.5716], ["C", 0.6645, 0.1699, 0.5716], ["C", 0.8322, 0.5008, 0.5703], ["C", 0.9982, 0.8344, 0.5704], ["C", 0.0017, 0.3373, 0.5706], ["Si", 0.1669, 0.6663, 0.5307], ["Si", 0.333, 0.9998, 0.5309], ["Si", 0.1663, 0.1668, 0.5319], ["Si", 0.3326, 0.4993, 0.5313], ["Si", 0.5005, 0.8336, 0.532], ["Si", 0.4985, 0.333, 0.5311], ["Si", 0.6661, 0.6674, 0.5319], ["Si", 0.8334, 0.0007, 0.5314], ["Si", 0.6662, 0.1672, 0.5313], ["Si", 0.8331, 0.4999, 0.5306], ["Si", 0.9996, 0.8337, 0.5307], ["Si", 0.0008, 0.3343, 0.5309], ["C", 0.1667, 0.5, 0.5177], ["C", 0.3333, 0.8333, 0.5177], ["C", 0.1667, 1.0, 0.5177], ["C", 0.3333, 0.3333, 0.5177], ["C", 0.5, 0.6667, 0.5177], ["C", 0.5, 0.1667, 0.5177], ["C", 0.6667, 0.5, 0.5177], ["C", 0.8333, 0.8333, 0.5177], ["C", 0.6667, 1.0, 0.5177], ["C", 0.8333, 0.3333, 0.5177], ["C", 0.0, 0.6667, 0.5177], ["C", 0.0, 0.1667, 0.5177], ["Si", 0.1667, 0.5, 0.4773], ["Si", 0.3333, 0.8333, 0.4773], ["Si", 0.1667, 1.0, 0.4773], ["Si", 0.3333, 0.3333, 0.4773], ["Si", 0.5, 0.6667, 0.4773], ["Si", 0.5, 0.1667, 0.4773], ["Si", 0.6667, 0.5, 0.4773], ["Si", 0.8333, 0.8333, 0.4773], ["Si", 0.6667, 1.0, 0.4773], ["Si", 0.8333, 0.3333, 0.4773], ["Si", 0.0, 0.6667, 0.4773], ["Si", 0.0, 0.1667, 0.4773], ["C", 0.1667, 0.6667, 0.4639], ["C", 0.3333, 0.0, 0.4639], ["C", 0.1667, 0.1667, 0.4639], ["C", 0.3333, 0.5, 0.4639], ["C", 0.5, 0.8333, 0.4639], ["C", 0.5, 0.3333, 0.4639], ["C", 0.6667, 0.6667, 0.4639], ["C", 0.8333, 0.0, 0.4639], ["C", 0.6667, 0.1667, 0.4639], ["C", 0.8333, 0.5, 0.4639], ["C", 0.0, 0.8333, 0.4639], ["C", 0.0, 0.3333, 0.4639], ["Si", 0.1667, 0.6667, 0.4236], ["Si", 0.3333, 0.0, 0.4236], ["Si", 0.1667, 0.1667, 0.4236], ["Si", 0.3333, 0.5, 0.4236], ["Si", 0.5, 0.8333, 0.4236], ["Si", 0.5, 0.3333, 0.4236], ["Si", 0.6667, 0.6667, 0.4236], ["Si", 0.8333, 0.0, 0.4236], ["Si", 0.6667, 0.1667, 0.4236], ["Si", 0.8333, 0.5, 0.4236], ["Si", 0.0, 0.8333, 0.4236], ["Si", 0.0, 0.3333, 0.4236], ["C", 1.0, 0.5, 0.4103], ["C", 0.1667, 0.8333, 0.4103], ["C", 0.0, 0.0, 0.4103], ["C", 0.1667, 0.3333, 0.4103], ["C", 0.3333, 0.6667, 0.4103], ["C", 0.3333, 0.1667, 0.4103], ["C", 0.5, 0.5, 0.4103], ["C", 0.6667, 0.8333, 0.4103], ["C", 0.5, 1.0, 0.4103], ["C", 0.6667, 0.3333, 0.4103], ["C", 0.8333, 0.6667, 0.4103], ["C", 0.8333, 0.1667, 0.4103], ["Si", 1.0, 0.5, 0.3699], ["Si", 0.1667, 0.8333, 0.3699], ["Si", 0.0, 0.0, 0.3699], ["Si", 0.1667, 0.3333, 0.3699], ["Si", 0.3333, 0.6667, 0.3699], ["Si", 0.3333, 0.1667, 0.3699], ["Si", 0.5, 0.5, 0.3699], ["Si", 0.6667, 0.8333, 0.3699], ["Si", 0.5, 1.0, 0.3699], ["Si", 0.6667, 0.3333, 0.3699], ["Si", 0.8333, 0.6667, 0.3699], ["Si", 0.8333, 0.1667, 0.3699], ["C", 0.1667, 0.6667, 0.3564], ["C", 0.3333, 0.0, 0.3564], ["C", 0.1667, 0.1667, 0.3564], ["C", 0.3333, 0.5, 0.3564], ["C", 0.5, 0.8333, 0.3564], ["C", 0.5, 0.3333, 0.3564], ["C", 0.6667, 0.6667, 0.3564], ["C", 0.8333, 0.0, 0.3564], ["C", 0.6667, 0.1667, 0.3564], ["C", 0.8333, 0.5, 0.3564], ["C", 0.0, 0.8333, 0.3564], ["C", 0.0, 0.3333, 0.3564], ["H", 0.1667, 0.6667, 0.3336], ["H", 0.3333, 0.0, 0.3336], ["H", 0.1667, 0.1667, 0.3336], ["H", 0.3333, 0.5, 0.3336], ["H", 0.5, 0.8333, 0.3336], ["H", 0.5, 0.3333, 0.3336], ["H", 0.6667, 0.6667, 0.3336], ["H", 0.8333, 0.0, 0.3336], ["H", 0.6667, 0.1667, 0.3336], ["H", 0.8333, 0.5, 0.3336], ["H", 0.0, 0.8333, 0.3336], ["H", 0.0, 0.3333, 0.3336], ["Si", 0.996, 0.5012, 0.9991], ["Si", 0.1613, 0.8386, 0.9985], ["Si", 0.0004, 0.0042, 0.0009], ["Si", 0.1678, 0.3427, 0.9988], ["Si", 0.337, 0.6724, 0.0007], ["Si", 0.3373, 0.1726, 1.0], ["Si", 0.5019, 0.5062, 0.0014], ["Si", 0.6689, 0.839, 0.0022], ["Si", 0.4996, 0.0051, 0.9996], ["Si", 0.6673, 0.3367, 0.0003], ["Si", 0.8347, 0.6739, 0.0007], ["Si", 0.8315, 0.1712, 0.0008], ["C", 0.1658, 0.6706, 0.011], ["C", 0.3309, 0.0018, 0.0127], ["C", 0.169, 0.1738, 0.0119], ["C", 0.3335, 0.5041, 0.014], ["C", 0.5011, 0.84, 0.014], ["C", 0.502, 0.3388, 0.0135], ["C", 0.6683, 0.6712, 0.0147], ["C", 0.8348, 0.006, 0.0136], ["C", 0.6651, 0.1697, 0.0141], ["C", 0.8326, 0.5044, 0.0131], ["C", 0.0001, 0.8379, 0.0148], ["C", 0.0002, 0.3375, 0.0133], ["Si", 0.1663, 0.6674, 0.0529], ["Si", 0.3325, 0.9999, 0.0533], ["Si", 0.1673, 0.1682, 0.0532], ["Si", 0.333, 0.5003, 0.0539], ["Si", 0.5, 0.8347, 0.054], ["Si", 0.5005, 0.3342, 0.0538], ["Si", 0.6671, 0.6672, 0.0544], ["Si", 0.8336, 0.001, 0.054], ["Si", 0.6662, 0.167, 0.054], ["Si", 0.8332, 0.5006, 0.0536], ["Si", 0.0003, 0.834, 0.0542], ["Si", 0.0003, 0.3343, 0.0536], ["C", 0.1667, 0.5, 0.067], ["C", 0.3333, 0.8333, 0.067], ["C", 0.1667, 1.0, 0.067], ["C", 0.3333, 0.3333, 0.067], ["C", 0.5, 0.6667, 0.067], ["C", 0.5, 0.1667, 0.067], ["C", 0.6667, 0.5, 0.067], ["C", 0.8333, 0.8333, 0.067], ["C", 0.6667, 1.0, 0.067], ["C", 0.8333, 0.3333, 0.067], ["C", 0.0, 0.6667, 0.067], ["C", 0.0, 0.1667, 0.067], ["Si", 0.1667, 0.5, 0.1075], ["Si", 0.3333, 0.8333, 0.1075], ["Si", 0.1667, 1.0, 0.1075], ["Si", 0.3333, 0.3333, 0.1075], ["Si", 0.5, 0.6667, 0.1075], ["Si", 0.5, 0.1667, 0.1075], ["Si", 0.6667, 0.5, 0.1075], ["Si", 0.8333, 0.8333, 0.1075], ["Si", 0.6667, 1.0, 0.1075], ["Si", 0.8333, 0.3333, 0.1075], ["Si", 0.0, 0.6667, 0.1075], ["Si", 0.0, 0.1667, 0.1075], ["C", 0.1667, 0.6667, 0.1209], ["C", 0.3333, 0.0, 0.1209], ["C", 0.1667, 0.1667, 0.1209], ["C", 0.3333, 0.5, 0.1209], ["C", 0.5, 0.8333, 0.1209], ["C", 0.5, 0.3333, 0.1209], ["C", 0.6667, 0.6667, 0.1209], ["C", 0.8333, 0.0, 0.1209], ["C", 0.6667, 0.1667, 0.1209], ["C", 0.8333, 0.5, 0.1209], ["C", 0.0, 0.8333, 0.1209], ["C", 0.0, 0.3333, 0.1209], ["Si", 0.1667, 0.6667, 0.1612], ["Si", 0.3333, 0.0, 0.1612], ["Si", 0.1667, 0.1667, 0.1612], ["Si", 0.3333, 0.5, 0.1612], ["Si", 0.5, 0.8333, 0.1612], ["Si", 0.5, 0.3333, 0.1612], ["Si", 0.6667, 0.6667, 0.1612], ["Si", 0.8333, 0.0, 0.1612], ["Si", 0.6667, 0.1667, 0.1612], ["Si", 0.8333, 0.5, 0.1612], ["Si", 0.0, 0.8333, 0.1612], ["Si", 0.0, 0.3333, 0.1612], ["C", 1.0, 0.5, 0.1745], ["C", 0.1667, 0.8333, 0.1745], ["C", 0.0, 0.0, 0.1745], ["C", 0.1667, 0.3333, 0.1745], ["C", 0.3333, 0.6667, 0.1745], ["C", 0.3333, 0.1667, 0.1745], ["C", 0.5, 0.5, 0.1745], ["C", 0.6667, 0.8333, 0.1745], ["C", 0.5, 1.0, 0.1745], ["C", 0.6667, 0.3333, 0.1745], ["C", 0.8333, 0.6667, 0.1745], ["C", 0.8333, 0.1667, 0.1745], ["Si", 1.0, 0.5, 0.2149], ["Si", 0.1667, 0.8333, 0.2149], ["Si", 0.0, 0.0, 0.2149], ["Si", 0.1667, 0.3333, 0.2149], ["Si", 0.3333, 0.6667, 0.2149], ["Si", 0.3333, 0.1667, 0.2149], ["Si", 0.5, 0.5, 0.2149], ["Si", 0.6667, 0.8333, 0.2149], ["Si", 0.5, 1.0, 0.2149], ["Si", 0.6667, 0.3333, 0.2149], ["Si", 0.8333, 0.6667, 0.2149], ["Si", 0.8333, 0.1667, 0.2149], ["C", 0.1667, 0.6667, 0.2284], ["C", 0.3333, 0.0, 0.2284], ["C", 0.1667, 0.1667, 0.2284], ["C", 0.3333, 0.5, 0.2284], ["C", 0.5, 0.8333, 0.2284], ["C", 0.5, 0.3333, 0.2284], ["C", 0.6667, 0.6667, 0.2284], ["C", 0.8333, 0.0, 0.2284], ["C", 0.6667, 0.1667, 0.2284], ["C", 0.8333, 0.5, 0.2284], ["C", 0.0, 0.8333, 0.2284], ["C", 0.0, 0.3333, 0.2284], ["H", 0.1667, 0.6667, 0.2512], ["H", 0.3333, 0.0, 0.2512], ["H", 0.1667, 0.1667, 0.2512], ["H", 0.3333, 0.5, 0.2512], ["H", 0.5, 0.8333, 0.2512], ["H", 0.5, 0.3333, 0.2512], ["H", 0.6667, 0.6667, 0.2512], ["H", 0.8333, 0.0, 0.2512], ["H", 0.6667, 0.1667, 0.2512], ["H", 0.8333, 0.5, 0.2512], ["H", 0.0, 0.8333, 0.2512], ["H", 0.0, 0.3333, 0.2512], ["Si", 0.3884, 0.6617, 0.9008], ["Ti", 0.6635, 0.2273, 0.6931], ["O", 0.7072, 0.2782, 0.9126], ["Ti", 0.5041, 0.4888, 0.7132], ["O", 0.8267, 0.2965, 0.6725], ["O", 0.4074, 0.1486, 0.9108], ["O", 0.6616, 0.8714, 0.7159], ["O", 0.8236, 0.1787, 0.966], ["O", 0.9155, 0.1019, 0.6602], ["O", 0.2029, 0.2575, 0.9175], ["O", 0.2844, 0.3119, 0.7226], ["O", 0.1405, 0.5107, 0.7385], ["O", 0.2696, 0.381, 0.7793], ["O", 0.5851, 0.0397, 0.6842], ["O", 0.9845, 0.2111, 0.7513], ["O", 0.3204, 0.6411, 0.6195], ["Si", 0.6904, 0.2513, 0.8776], ["O", 0.8473, 0.2053, 0.6179], ["O", 0.6997, 0.4717, 0.6717], ["O", 0.8032, 0.5325, 0.8245], ["Si", 0.3387, 0.1904, 0.7261], ["O", 0.3865, 0.981, 0.7958], ["O", 0.5768, 0.0816, 0.8735], ["O", 0.5085, 0.5317, 0.9666], ["Ti", 0.5028, 0.1706, 0.944], ["O", 0.3757, 0.8335, 0.7218], ["O", 0.1319, 0.8431, 0.9637], ["O", 0.9903, 0.9685, 0.8586], ["O", 0.5396, 0.3215, 0.8061], ["O", 0.3933, 0.8116, 0.8944], ["Ti", 0.9832, 0.6116, 0.8095], ["O", 0.7018, 0.8747, 0.6222], ["Ti", 0.8583, 0.8695, 0.8863], ["O", 0.332, 0.1446, 0.6205], ["O", 0.8093, 0.8349, 0.6691], ["Si", 0.8491, 0.9504, 0.6425], ["O", 0.6225, 0.3382, 0.8613], ["O", 0.092, 0.9081, 0.7614], ["O", 0.9944, 0.9884, 0.9663], ["O", 0.402, 0.703, 0.6705], ["O", 0.1707, 0.0888, 0.8124], ["Si", 0.7756, 0.8312, 0.7034], ["O", 0.0357, 0.7513, 0.7166], ["O", 0.5548, 0.5176, 0.8384], ["O", 0.8391, 0.2913, 0.8612], ["O", 0.1716, 0.3653, 0.9642], ["Ti", 0.1697, 0.3599, 0.7472], ["O", 0.4979, 0.0204, 0.9644], ["Si", 0.1541, 0.3678, 0.9294], ["O", 0.441, 0.6034, 0.7259], ["Ti", 0.5596, 0.9079, 0.8704], ["O", 0.8502, 0.6973, 0.9658], ["O", 0.8568, 0.6675, 0.6186], ["O", 0.719, 0.2087, 0.7309], ["O", 0.5231, 0.6912, 0.9216], ["Ti", 0.7937, 0.1572, 0.7593], ["O", 0.3676, 0.1841, 0.9655], ["O", 0.7315, 0.9358, 0.8862], ["Ti", 0.966, 0.2865, 0.6499], ["Ti", 0.4989, 0.9002, 0.7963], ["Ti", 0.4145, 0.8668, 0.683], ["O", 0.971, 0.4823, 0.9644], ["O", 0.4907, 0.0162, 0.6199], ["Ti", 0.4268, 0.3457, 0.7794], ["O", 0.1552, 0.3419, 0.621], ["O", 0.9973, 0.5188, 0.6188], ["O", 0.2503, 0.2023, 0.8613], ["O", 0.8665, 0.4804, 0.7153], ["O", 0.6406, 0.9681, 0.7672], ["O", 0.3128, 0.9351, 0.6627], ["O", 0.7172, 0.6569, 0.7097], ["O", 0.9891, 0.3188, 0.9209], ["O", 0.8167, 0.2355, 0.7956], ["Ti", 0.4941, 0.7864, 0.7401], ["O", 0.4975, 0.2758, 0.712], ["Si", 0.0005, 0.6661, 0.6309], ["O", 0.4596, 0.6505, 0.8702], ["O", 0.9574, 0.8561, 0.9181], ["Si", 0.1071, 0.1151, 0.8417], ["Si", 0.6345, 0.4243, 0.8317], ["O", 0.484, 0.4454, 0.8936], ["Ti", 0.34, 0.2587, 0.8949], ["O", 0.6574, 0.8235, 0.9674], ["Si", 0.5158, 0.6804, 0.9551], ["Ti", 0.5492, 0.3928, 0.6469], ["Ti", 0.9312, 0.3016, 0.8277], ["Si", 0.0698, 0.9107, 0.7277], ["O", 0.0313, 0.2102, 0.8344], ["O", 0.6513, 0.3634, 0.6179], ["O", 0.05, 0.4948, 0.8221], ["Ti", 0.8514, 0.3238, 0.9421], ["O", 0.5418, 0.4621, 0.7535], ["O", 0.1421, 0.4344, 0.6679], ["O", 0.3685, 0.6785, 0.9662], ["O", 0.1426, 0.808, 0.6177], ["O", 0.9618, 0.5867, 0.7713], ["O", 0.6667, 0.3241, 0.965], ["Si", 0.403, 0.0681, 0.6409], ["Ti", 0.2081, 0.966, 0.7928], ["O", 0.7299, 0.6835, 0.8778], ["O", 0.1061, 0.8024, 0.8146], ["Ti", 0.3146, 0.5249, 0.6506], ["O", 0.5051, 0.2086, 0.6608], ["O", 0.5557, 0.8865, 0.8321], ["Ti", 0.8531, 0.6042, 0.6913], ["O", 0.4779, 0.4854, 0.6205], ["O", 0.9793, 0.977, 0.6203], ["O", 0.4413, 0.4584, 0.6737], ["O", 0.2157, 0.0379, 0.7128], ["O", 0.3433, 0.1668, 0.7607], ["Si", 0.9854, 0.8446, 0.9514], ["O", 0.9308, 0.9255, 0.7194], ["Ti", 0.0263, 0.5893, 0.7367], ["O", 0.246, 0.5243, 0.9132], ["O", 0.9965, 0.667, 0.6646], ["O", 0.4093, 0.7355, 0.7763], ["Si", 0.5608, 0.5748, 0.8704]]}, "structure_after_r2scan": {"lattice_angstrom": [[9.228, 5.328, 0.0], [-9.228, 5.328, 0.0], [0.0, 0.0, 46.861]], "sites_fractional": [["Si", 0.9998, 0.4984, 0.5832], ["Si", 0.1632, 0.8272, 0.583], ["Si", 0.9965, 0.9943, 0.5849], ["Si", 0.1647, 0.3317, 0.5858], ["Si", 0.3312, 0.6596, 0.5853], ["Si", 0.3318, 0.1592, 0.5853], ["Si", 0.494, 0.4936, 0.5857], ["Si", 0.6726, 0.84, 0.587], ["Si", 0.4996, 0.9989, 0.5842], ["Si", 0.6651, 0.3353, 0.5835], ["Si", 0.8341, 0.6639, 0.5839], ["Si", 0.836, 0.1717, 0.5839], ["C", 0.1679, 0.664, 0.5705], ["C", 0.3311, 0.9952, 0.5711], ["C", 0.1657, 0.163, 0.5733], ["C", 0.332, 0.4957, 0.5711], ["C", 0.5012, 0.8313, 0.5732], ["C", 0.4951, 0.329, 0.5712], ["C", 0.6651, 0.6659, 0.5739], ["C", 0.8346, 0.0021, 0.5713], ["C", 0.6658, 0.1668, 0.5715], ["C", 0.8329, 0.4983, 0.5701], ["C", 0.9986, 0.8315, 0.5703], ["C", 0.0023, 0.3346, 0.5705], ["Si", 0.1671, 0.6659, 0.5307], ["Si", 0.3327, 0.9992, 0.5309], ["Si", 0.1666, 0.1662, 0.5318], ["Si", 0.3328, 0.4989, 0.5312], ["Si", 0.5005, 0.8327, 0.5318], ["Si", 0.4984, 0.3324, 0.5311], ["Si", 0.6661, 0.6667, 0.532], ["Si", 0.8334, 0.0002, 0.5312], ["Si", 0.6666, 0.1668, 0.5311], ["Si", 0.8333, 0.4996, 0.5305], ["Si", 0.9996, 0.8331, 0.5307], ["Si", 0.0009, 0.334, 0.5308], ["C", 0.1667, 0.5, 0.5177], ["C", 0.3333, 0.8333, 0.5177], ["C", 0.1667, 1.0, 0.5177], ["C", 0.3333, 0.3333, 0.5177], ["C", 0.5, 0.6667, 0.5177], ["C", 0.5, 0.1667, 0.5177], ["C", 0.6667, 0.5, 0.5177], ["C", 0.8333, 0.8333, 0.5177], ["C", 0.6667, 1.0, 0.5177], ["C", 0.8333, 0.3333, 0.5177], ["C", 0.0, 0.6667, 0.5177], ["C", 0.0, 0.1667, 0.5177], ["Si", 0.1667, 0.5, 0.4773], ["Si", 0.3333, 0.8333, 0.4773], ["Si", 0.1667, 1.0, 0.4773], ["Si", 0.3333, 0.3333, 0.4773], ["Si", 0.5, 0.6667, 0.4773], ["Si", 0.5, 0.1667, 0.4773], ["Si", 0.6667, 0.5, 0.4773], ["Si", 0.8333, 0.8333, 0.4773], ["Si", 0.6667, 1.0, 0.4773], ["Si", 0.8333, 0.3333, 0.4773], ["Si", 0.0, 0.6667, 0.4773], ["Si", 0.0, 0.1667, 0.4773], ["C", 0.1667, 0.6667, 0.4639], ["C", 0.3333, 0.0, 0.4639], ["C", 0.1667, 0.1667, 0.4639], ["C", 0.3333, 0.5, 0.4639], ["C", 0.5, 0.8333, 0.4639], ["C", 0.5, 0.3333, 0.4639], ["C", 0.6667, 0.6667, 0.4639], ["C", 0.8333, 0.0, 0.4639], ["C", 0.6667, 0.1667, 0.4639], ["C", 0.8333, 0.5, 0.4639], ["C", 0.0, 0.8333, 0.4639], ["C", 0.0, 0.3333, 0.4639], ["Si", 0.1667, 0.6667, 0.4236], ["Si", 0.3333, 0.0, 0.4236], ["Si", 0.1667, 0.1667, 0.4236], ["Si", 0.3333, 0.5, 0.4236], ["Si", 0.5, 0.8333, 0.4236], ["Si", 0.5, 0.3333, 0.4236], ["Si", 0.6667, 0.6667, 0.4236], ["Si", 0.8333, 0.0, 0.4236], ["Si", 0.6667, 0.1667, 0.4236], ["Si", 0.8333, 0.5, 0.4236], ["Si", 0.0, 0.8333, 0.4236], ["Si", 0.0, 0.3333, 0.4236], ["C", 1.0, 0.5, 0.4103], ["C", 0.1667, 0.8333, 0.4103], ["C", 0.0, 0.0, 0.4103], ["C", 0.1667, 0.3333, 0.4103], ["C", 0.3333, 0.6667, 0.4103], ["C", 0.3333, 0.1667, 0.4103], ["C", 0.5, 0.5, 0.4103], ["C", 0.6667, 0.8333, 0.4103], ["C", 0.5, 1.0, 0.4103], ["C", 0.6667, 0.3333, 0.4103], ["C", 0.8333, 0.6667, 0.4103], ["C", 0.8333, 0.1667, 0.4103], ["Si", 1.0, 0.5, 0.3699], ["Si", 0.1667, 0.8333, 0.3699], ["Si", 0.0, 0.0, 0.3699], ["Si", 0.1667, 0.3333, 0.3699], ["Si", 0.3333, 0.6667, 0.3699], ["Si", 0.3333, 0.1667, 0.3699], ["Si", 0.5, 0.5, 0.3699], ["Si", 0.6667, 0.8333, 0.3699], ["Si", 0.5, 1.0, 0.3699], ["Si", 0.6667, 0.3333, 0.3699], ["Si", 0.8333, 0.6667, 0.3699], ["Si", 0.8333, 0.1667, 0.3699], ["C", 0.1667, 0.6667, 0.3564], ["C", 0.3333, 0.0, 0.3564], ["C", 0.1667, 0.1667, 0.3564], ["C", 0.3333, 0.5, 0.3564], ["C", 0.5, 0.8333, 0.3564], ["C", 0.5, 0.3333, 0.3564], ["C", 0.6667, 0.6667, 0.3564], ["C", 0.8333, 0.0, 0.3564], ["C", 0.6667, 0.1667, 0.3564], ["C", 0.8333, 0.5, 0.3564], ["C", 0.0, 0.8333, 0.3564], ["C", 0.0, 0.3333, 0.3564], ["H", 0.1667, 0.6667, 0.3336], ["H", 0.3333, 0.0, 0.3336], ["H", 0.1667, 0.1667, 0.3336], ["H", 0.3333, 0.5, 0.3336], ["H", 0.5, 0.8333, 0.3336], ["H", 0.5, 0.3333, 0.3336], ["H", 0.6667, 0.6667, 0.3336], ["H", 0.8333, 0.0, 0.3336], ["H", 0.6667, 0.1667, 0.3336], ["H", 0.8333, 0.5, 0.3336], ["H", 0.0, 0.8333, 0.3336], ["H", 0.0, 0.3333, 0.3336], ["Si", 0.9959, 0.4978, 0.9988], ["Si", 0.1619, 0.8355, 0.9989], ["Si", 1.0, 0.0009, 0.0007], ["Si", 0.1678, 0.3381, 0.9989], ["Si", 0.3365, 0.6688, 0.0003], ["Si", 0.3369, 0.1692, 1.0], ["Si", 0.5015, 0.503, 0.0015], ["Si", 0.6681, 0.8353, 0.0018], ["Si", 0.4993, 0.0011, 0.0003], ["Si", 0.6673, 0.3335, 0.0], ["Si", 0.8343, 0.6707, 0.0007], ["Si", 0.8316, 0.1674, 0.001], ["C", 0.1659, 0.6676, 0.0108], ["C", 0.3311, 0.9993, 0.0129], ["C", 0.1685, 0.1702, 0.0119], ["C", 0.3328, 0.5008, 0.0139], ["C", 0.5005, 0.8363, 0.014], ["C", 0.502, 0.336, 0.0133], ["C", 0.6682, 0.6684, 0.0146], ["C", 0.8343, 0.0023, 0.0135], ["C", 0.6654, 0.1672, 0.014], ["C", 0.8326, 0.5016, 0.0128], ["C", 0.0, 0.8353, 0.0148], ["C", 0.0005, 0.3346, 0.0131], ["Si", 0.1663, 0.6667, 0.0528], ["Si", 0.3324, 0.9994, 0.0534], ["Si", 0.1672, 0.1675, 0.0532], ["Si", 0.3328, 0.4998, 0.0538], ["Si", 0.4999, 0.8341, 0.054], ["Si", 0.5006, 0.3339, 0.0537], ["Si", 0.6672, 0.6668, 0.0542], ["Si", 0.8334, 0.0002, 0.0539], ["Si", 0.6662, 0.1666, 0.0539], ["Si", 0.8329, 0.5, 0.0534], ["Si", 0.0001, 0.8336, 0.0542], ["Si", 0.0003, 0.3338, 0.0535], ["C", 0.1667, 0.5, 0.067], ["C", 0.3333, 0.8333, 0.067], ["C", 0.1667, 1.0, 0.067], ["C", 0.3333, 0.3333, 0.067], ["C", 0.5, 0.6667, 0.067], ["C", 0.5, 0.1667, 0.067], ["C", 0.6667, 0.5, 0.067], ["C", 0.8333, 0.8333, 0.067], ["C", 0.6667, 1.0, 0.067], ["C", 0.8333, 0.3333, 0.067], ["C", 0.0, 0.6667, 0.067], ["C", 0.0, 0.1667, 0.067], ["Si", 0.1667, 0.5, 0.1075], ["Si", 0.3333, 0.8333, 0.1075], ["Si", 0.1667, 1.0, 0.1075], ["Si", 0.3333, 0.3333, 0.1075], ["Si", 0.5, 0.6667, 0.1075], ["Si", 0.5, 0.1667, 0.1075], ["Si", 0.6667, 0.5, 0.1075], ["Si", 0.8333, 0.8333, 0.1075], ["Si", 0.6667, 1.0, 0.1075], ["Si", 0.8333, 0.3333, 0.1075], ["Si", 0.0, 0.6667, 0.1075], ["Si", 0.0, 0.1667, 0.1075], ["C", 0.1667, 0.6667, 0.1209], ["C", 0.3333, 0.0, 0.1209], ["C", 0.1667, 0.1667, 0.1209], ["C", 0.3333, 0.5, 0.1209], ["C", 0.5, 0.8333, 0.1209], ["C", 0.5, 0.3333, 0.1209], ["C", 0.6667, 0.6667, 0.1209], ["C", 0.8333, 0.0, 0.1209], ["C", 0.6667, 0.1667, 0.1209], ["C", 0.8333, 0.5, 0.1209], ["C", 0.0, 0.8333, 0.1209], ["C", 0.0, 0.3333, 0.1209], ["Si", 0.1667, 0.6667, 0.1612], ["Si", 0.3333, 0.0, 0.1612], ["Si", 0.1667, 0.1667, 0.1612], ["Si", 0.3333, 0.5, 0.1612], ["Si", 0.5, 0.8333, 0.1612], ["Si", 0.5, 0.3333, 0.1612], ["Si", 0.6667, 0.6667, 0.1612], ["Si", 0.8333, 0.0, 0.1612], ["Si", 0.6667, 0.1667, 0.1612], ["Si", 0.8333, 0.5, 0.1612], ["Si", 0.0, 0.8333, 0.1612], ["Si", 0.0, 0.3333, 0.1612], ["C", 1.0, 0.5, 0.1745], ["C", 0.1667, 0.8333, 0.1745], ["C", 0.0, 0.0, 0.1745], ["C", 0.1667, 0.3333, 0.1745], ["C", 0.3333, 0.6667, 0.1745], ["C", 0.3333, 0.1667, 0.1745], ["C", 0.5, 0.5, 0.1745], ["C", 0.6667, 0.8333, 0.1745], ["C", 0.5, 1.0, 0.1745], ["C", 0.6667, 0.3333, 0.1745], ["C", 0.8333, 0.6667, 0.1745], ["C", 0.8333, 0.1667, 0.1745], ["Si", 1.0, 0.5, 0.2149], ["Si", 0.1667, 0.8333, 0.2149], ["Si", 0.0, 0.0, 0.2149], ["Si", 0.1667, 0.3333, 0.2149], ["Si", 0.3333, 0.6667, 0.2149], ["Si", 0.3333, 0.1667, 0.2149], ["Si", 0.5, 0.5, 0.2149], ["Si", 0.6667, 0.8333, 0.2149], ["Si", 0.5, 1.0, 0.2149], ["Si", 0.6667, 0.3333, 0.2149], ["Si", 0.8333, 0.6667, 0.2149], ["Si", 0.8333, 0.1667, 0.2149], ["C", 0.1667, 0.6667, 0.2284], ["C", 0.3333, 0.0, 0.2284], ["C", 0.1667, 0.1667, 0.2284], ["C", 0.3333, 0.5, 0.2284], ["C", 0.5, 0.8333, 0.2284], ["C", 0.5, 0.3333, 0.2284], ["C", 0.6667, 0.6667, 0.2284], ["C", 0.8333, 0.0, 0.2284], ["C", 0.6667, 0.1667, 0.2284], ["C", 0.8333, 0.5, 0.2284], ["C", 0.0, 0.8333, 0.2284], ["C", 0.0, 0.3333, 0.2284], ["H", 0.1667, 0.6667, 0.2512], ["H", 0.3333, 0.0, 0.2512], ["H", 0.1667, 0.1667, 0.2512], ["H", 0.3333, 0.5, 0.2512], ["H", 0.5, 0.8333, 0.2512], ["H", 0.5, 0.3333, 0.2512], ["H", 0.6667, 0.6667, 0.2512], ["H", 0.8333, 0.0, 0.2512], ["H", 0.6667, 0.1667, 0.2512], ["H", 0.8333, 0.5, 0.2512], ["H", 0.0, 0.8333, 0.2512], ["H", 0.0, 0.3333, 0.2512], ["Si", 0.39, 0.6358, 0.8994], ["Ti", 0.6756, 0.1986, 0.694], ["O", 0.7116, 0.257, 0.9121], ["Ti", 0.5188, 0.4654, 0.7115], ["O", 0.8348, 0.2892, 0.6719], ["O", 0.4064, 0.1224, 0.9113], ["O", 0.7009, 0.8585, 0.7195], ["O", 0.824, 0.1698, 0.9661], ["O", 0.9216, 0.0946, 0.6603], ["O", 0.196, 0.2321, 0.9176], ["O", 0.3047, 0.2736, 0.7213], ["O", 0.1482, 0.4567, 0.7351], ["O", 0.2796, 0.3448, 0.7777], ["O", 0.6012, 0.0142, 0.6822], ["O", 0.9968, 0.1573, 0.7507], ["O", 0.3208, 0.6338, 0.6194], ["Si", 0.6983, 0.2238, 0.8777], ["O", 0.8517, 0.1979, 0.6179], ["O", 0.6985, 0.4501, 0.6722], ["O", 0.8152, 0.5042, 0.8226], ["Si", 0.3637, 0.156, 0.7261], ["O", 0.3965, 0.9448, 0.7948], ["O", 0.5796, 0.0554, 0.873], ["O", 0.508, 0.5263, 0.9666], ["Ti", 0.5013, 0.1594, 0.9451], ["O", 0.405, 0.8177, 0.7213], ["O", 0.1342, 0.8394, 0.9639], ["O", 0.9916, 0.9302, 0.8571], ["O", 0.5511, 0.2967, 0.8061], ["O", 0.3903, 0.7812, 0.8906], ["Ti", 0.9982, 0.5758, 0.8097], ["O", 0.7021, 0.8716, 0.6219], ["Ti", 0.862, 0.8426, 0.8861], ["O", 0.3401, 0.1394, 0.6211], ["O", 0.8084, 0.8251, 0.668], ["Si", 0.8492, 0.9428, 0.6422], ["O", 0.6398, 0.3174, 0.861], ["O", 0.1044, 0.8758, 0.761], ["O", 0.9941, 0.9832, 0.966], ["O", 0.4183, 0.6873, 0.6696], ["O", 0.1802, 0.0517, 0.8124], ["Si", 0.8011, 0.8127, 0.7026], ["O", 0.068, 0.7105, 0.7177], ["O", 0.5708, 0.4953, 0.8388], ["O", 0.8439, 0.2527, 0.8609], ["O", 0.1728, 0.3538, 0.964], ["Ti", 0.1783, 0.3094, 0.7455], ["O", 0.4969, 0.0111, 0.9649], ["Si", 0.1528, 0.3473, 0.9295], ["O", 0.4656, 0.5858, 0.7236], ["Ti", 0.5648, 0.8827, 0.8698], ["O", 0.8508, 0.6933, 0.9658], ["O", 0.8572, 0.6619, 0.6187], ["O", 0.7437, 0.1725, 0.7302], ["O", 0.5235, 0.6778, 0.9213], ["Ti", 0.8116, 0.1195, 0.7592], ["O", 0.3661, 0.1771, 0.9654], ["O", 0.7377, 0.9106, 0.8852], ["Ti", 0.9738, 0.2775, 0.649], ["Ti", 0.5061, 0.8614, 0.7961], ["Ti", 0.4254, 0.848, 0.6819], ["O", 0.9712, 0.4755, 0.9641], ["O", 0.4938, 0.006, 0.619], ["Ti", 0.4413, 0.3173, 0.7783], ["O", 0.1573, 0.3356, 0.6206], ["O", 0.9985, 0.5147, 0.6186], ["O", 0.2525, 0.1655, 0.8618], ["O", 0.8653, 0.4444, 0.717], ["O", 0.6511, 0.9375, 0.7684], ["O", 0.3215, 0.917, 0.6621], ["O", 0.7367, 0.6368, 0.7087], ["O", 0.9897, 0.3057, 0.921], ["O", 0.8382, 0.2091, 0.7945], ["Ti", 0.5192, 0.767, 0.7396], ["O", 0.5238, 0.2363, 0.7128], ["Si", 0.0009, 0.661, 0.6309], ["O", 0.4653, 0.6181, 0.87], ["O", 0.9659, 0.8468, 0.9181], ["Si", 0.113, 0.0775, 0.8413], ["Si", 0.6477, 0.4003, 0.8315], ["O", 0.4854, 0.4122, 0.8937], ["Ti", 0.3347, 0.2286, 0.8959], ["O", 0.6548, 0.8181, 0.967], ["Si", 0.5142, 0.6737, 0.9549], ["Ti", 0.5476, 0.3709, 0.6464], ["Ti", 0.9416, 0.2682, 0.828], ["Si", 0.0972, 0.8711, 0.7268], ["O", 0.041, 0.1753, 0.8333], ["O", 0.6556, 0.3569, 0.6176], ["O", 0.0632, 0.4615, 0.824], ["Ti", 0.8539, 0.3145, 0.9424], ["O", 0.5542, 0.4313, 0.7516], ["O", 0.15, 0.4268, 0.6673], ["O", 0.3673, 0.6725, 0.9658], ["O", 0.1421, 0.8042, 0.6179], ["O", 0.9889, 0.5466, 0.7715], ["O", 0.6664, 0.3172, 0.9645], ["Si", 0.4062, 0.053, 0.6406], ["Ti", 0.2175, 0.9287, 0.7928], ["O", 0.7348, 0.6527, 0.8801], ["O", 0.1199, 0.7662, 0.8146], ["Ti", 0.3188, 0.5114, 0.6485], ["O", 0.512, 0.1902, 0.6607], ["O", 0.5661, 0.8535, 0.8318], ["Ti", 0.8566, 0.5673, 0.6915], ["O", 0.4739, 0.4727, 0.621], ["O", 0.9787, 0.9713, 0.6198], ["O", 0.4439, 0.4327, 0.6738], ["O", 0.2478, 0.999, 0.7135], ["O", 0.3627, 0.1367, 0.7609], ["Si", 0.9878, 0.8396, 0.9518], ["O", 0.9662, 0.8899, 0.7145], ["Ti", 0.0361, 0.5398, 0.7359], ["O", 0.2494, 0.5, 0.9123], ["O", 0.9968, 0.6574, 0.6648], ["O", 0.4235, 0.7006, 0.7747], ["Si", 0.5676, 0.5442, 0.8712]]}, "definitions": "The barrier for holes is the channel's valence edge less the insulator's, and that for electrons is the insulator's conduction edge less the channel's. By our own rule, the glass's valence edge passes over one filled level for every 20 anions, which in oxides usually puts it 0.2 to 0.7 eV under the highest, and with nitrogen can put it further. Its conduction edge passes over up to as many empty levels that are spread over fewer than ten atoms.", "notes_on_the_results": {"known_limit": "Against 12 measured cases on GaN and SiC, ten of this method's conduction edges were within about 0.8 eV, as often high as low. MgO's was about 3 eV too low, and that of an oxide of Al and Ti 1.5 eV too high. So a change in the barrier for electrons between insulators was no better than predicting none. "}, "run_times": ["r²SCAN and HSE06 on the channel's crystal (8 atoms): 8 s on 16 vCPUs (Intel Xeon).", "melt, quench and vibrations of the glass with PET-MAD, 6 runs (105 atoms): 3,016 to 3,149 s each on 4 vCPUs (AMD EPYC).", "r²SCAN relaxation of the glass in the DFT code, 6 runs (105 atoms): 225 to 812 s each on 16 vCPUs (AMD EPYC, Intel Xeon).", "levels of the glass in the DFT code, once with HSE06 and twice with dielectric-dependent PBE0, 6 runs (105 atoms): 251 to 456 s each on 16 vCPUs (AMD EPYC, Intel Xeon).", "melt and quench of the insulator on the channel with PET-MAD, 10 runs (285 atoms): 754 to 2,300 s each on 16 vCPUs (AMD EPYC, Intel Xeon).", "r²SCAN relaxation of the stack in the DFT code, 10 runs (381 atoms): 159 to 376 s each on 16 vCPUs (AMD EPYC, Intel Xeon)."]}